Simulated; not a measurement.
{"material": "amorphous SiO₂/largely crystalline HfO₂ with an oxide layer of 75% Sc and 25% Al", "family": "dipole layers between amorphous silica and largely crystalline hafnia", "design": {"dopant": "Sc", "codopant": "Al", "share": 25}, "added_cations_1e14_per_cm2": {"Al": 1.81, "Sc": 5.44}, "method": "Learned potentials made this structure. NEP89 quenched the two films, and PET-MAD relaxed them, and then, with every mass set to 25 u, melted the middle of the stack at 5000 K, held it at 3200 K for 4.5 ps, cooled it to 1400 K in 9 ps and then to 100 K, and relaxed it. r²SCAN at 500 eV (PAW, Γ point, dipole correction) then relaxed it for up to 12 steps, towards 0.12 eV/Å. Atoms tagged 0 stayed where the potentials put them, and those tagged 2 moved as one body. The undoped stacks' and crystalline oxides' values were calculated beforehand in the DFT code, with the same PAW files. A threshold shift is the vacuum step of a blank, which is the same stack with a layer of HfO₂, less this stack's.", "check_against_measurements": "This method missed its check: for six elements, differences between mean shifts were 0.32 V off, where 0.25 was allowed and predicting no change gives 0.44. That supports a large change's direction, and not its size. The other quantities are unchecked. Measured with Al alone, in other stacks: +40 mV for each 10¹⁴/cm² (Suarez-Segovia et al., IEEE Electron Device Letters), and +0.12 V for 0.56 nm of its oxide (Zheng et al., IEEE Transactions on Electron Devices, 2022). Measured with Sc alone, in other stacks: −0.05 V for a whole film of its oxide, with fixed charge taken out (Adachi et al., ECS Transactions 11(4), 157, 2007).", "limits": "There is no silicon channel, gate metal or fixed charge, and the layer was put at the interface by hand. The potentials have no explicit long-range electrostatics. PET-MAD's energies favour large dipoles more than r²SCAN's do, so it probably exaggerates differences between layers. The slab's free faces can set its gap. The melt's height is fixed by an assumed volume for each oxide, which the added thickness mostly repeats.", "note": "This is one small glass. Its step scatters from glass to glass by 0.6 to 1.2 V, depending on the layer, so only the mean of many is a prediction. A state's shares are as the DFT code divides it among the atoms, and another division would give other shares.", "zero_of_the_shifts": "The blank only adds HfO₂ to HfO₂, which should shift nothing, yet its vacuum step lies 0.26 ± 0.05 V from that of the stack with no layer, for an unknown cause. So the zero of these shifts is unsure by about that much, and those from the blank were mostly more negative than the measured ones. This layer's mean shift is negative from the blank and positive from the stack with no layer, so the calculation doesn't show which way it moves a threshold.", "threshold_shift_of_all_cells_V": {"mean": -0.063, "standard_error": 0.067, "cells": 127, "mean_from_the_stack_with_no_layer": 0.198}, "r2SCAN": {"vacuum_step_hafnia_less_silica_eV": -0.732, "slab_gap_eV": 2.339, "highest_filled_state_shares": {"Si": 0.0, "O": 0.95, "Hf": 0.04, "Sc": 0.0, "Al": 0.0}, "lowest_empty_state_shares": {"Si": 0.01, "O": 0.16, "Hf": 0.0, "Sc": 0.83, "Al": 0.0}, "threshold_shift_V": -1.29, "largest_force_left_eV_per_angstrom": 0.057, "dopants": {"Al": {"effective_coordination_number": 3.84, "oxygen_bond_angstrom": 1.761, "share_of_its_oxygens_on_Si": 0.88, "share_of_its_oxygens_on_Hf": 0.12}, "Sc": {"effective_coordination_number": 5.35, "oxygen_bond_angstrom": 2.121, "share_of_its_oxygens_on_Si": 0.26, "share_of_its_oxygens_on_Hf": 0.81}}, "Si_O_Si_bridges": 41, "oxygens_on_one_Si": 14, "O_O_bonds": 0}, "structure_from_the_learned_potentials": {"cell_angstrom": [10.5, 10.5, 29.0], "elements": "Si O Si O Si O Si Si O O O Si O Si O O O Si O O O O Si O Si O O O O Si O O O O O O Si Si Si Si Si O O O O O Si O O O O O O O O O Si O O O Si Si O O O Si O Si O O Si Si O O Hf Hf O O Hf O Hf O O O O Hf Hf O Hf O Hf O O Hf O O O O O Hf O Hf O O O O Hf O O O O Hf O O Hf O O Hf Hf O O Hf O Hf Hf O Hf O O O Hf O O O Hf O O O O O O Hf Hf O Sc O O O O O Sc Al Sc O O O O Al Sc Sc O O O Sc", "tags": "01010000111111011111110110011001001011101000011110000010000101001101001012122112212112211222111221112121111122121111221112221212122122122212122211111111111111111111", "positions_angstrom": [[3.743, 9.258, 7.411], [5.335, 2.99, 11.218], [0.996, 9.025, 6.569], [0.898, 2.93, 11.638], [5.669, 6.847, 7.577], [3.729, 0.395, 7.624], [1.188, 6.043, 6.25], [9.689, 3.949, 6.018], [6.67, 9.516, 12.087], [4.301, 7.977, 15.863], [9.116, 4.068, 12.477], [8.712, 1.161, 9.45], [1.614, 7.68, 10.579], [1.587, 4.218, 10.949], [6.398, 7.084, 9.002], [8.058, 6.287, 13.475], [3.919, 3.712, 13.295], [7.792, 5.037, 12.496], [0.38, 4.78, 10.058], [8.57, 10.3, 10.258], [6.582, 4.171, 13.12], [9.687, 1.51, 12.948], [3.985, 4.706, 6.371], [4.677, 10.026, 14.191], [10.37, 0.039, 13.168], [5.349, 4.508, 5.445], [6.988, 3.467, 7.279], [9.038, 2.354, 10.499], [1.462, 0.134, 12.707], [10.188, 5.199, 8.684], [9.614, 4.097, 7.646], [10.317, 10.088, 14.689], [8.946, 6.193, 8.969], [3.477, 3.138, 6.61], [2.045, 5.338, 12.102], [4.702, 2.614, 8.691], [5.348, 3.182, 12.849], [8.146, 9.298, 11.446], [4.112, 2.657, 10.227], [4.295, 1.884, 7.307], [9.788, 2.728, 11.886], [2.595, 9.152, 6.262], [4.532, 5.652, 7.622], [8.241, 4.316, 5.313], [0.747, 9.041, 8.18], [2.932, 3.795, 10.173], [4.566, 6.892, 14.674], [8.197, 7.843, 10.793], [5.81, 6.017, 15.129], [8.18, 1.117, 6.275], [0.695, 7.567, 5.903], [9.844, 1.242, 8.284], [0.072, 10.287, 6.081], [0.232, 5.026, 5.432], [1.59, 10.252, 10.18], [2.716, 5.594, 5.846], [6.854, 4.629, 6.128], [5.634, 1.477, 6.494], [7.288, 1.22, 8.686], [3.422, 1.356, 10.969], [9.772, 1.103, 6.633], [5.508, 0.758, 14.889], [5.046, 8.304, 7.074], [3.22, 8.6, 8.804], [7.373, 5.438, 10.966], [7.695, 6.623, 9.903], [6.85, 6.189, 6.637], [1.734, 8.828, 9.431], [0.929, 5.877, 7.861], [10.278, 2.436, 5.834], [2.508, 0.118, 11.445], [7.044, 1.832, 7.19], [4.602, 7.501, 13.125], [3.083, 3.104, 21.674], [2.974, 9.705, 16.25], [1.834, 6.596, 23.26], [5.938, 4.85, 23.684], [9.453, 8.403, 20.022], [7.959, 10.131, 19.552], [0.688, 4.847, 23.687], [1.835, 3.098, 23.26], [4.561, 0.988, 16.199], [8.333, 3.098, 21.675], [6.973, 4.872, 19.779], [9.441, 1.297, 19.927], [9.746, 8.346, 22.156], [7.085, 3.099, 23.261], [1.386, 6.792, 18.158], [2.984, 3.116, 19.598], [0.69, 8.347, 23.681], [4.497, 8.35, 22.156], [5.612, 10.1, 21.871], [1.091, 3.726, 14.283], [0.174, 5.104, 18.466], [8.253, 8.282, 15.761], [0.69, 1.349, 23.683], [8.332, 6.601, 21.674], [3.872, 9.559, 17.965], [6.719, 3.188, 17.927], [5.486, 8.273, 18.292], [3.131, 4.852, 23.633], [5.499, 4.816, 18.386], [0.36, 6.595, 21.871], [4.208, 1.349, 19.909], [6.477, 10.04, 18.008], [1.743, 8.531, 19.796], [8.068, 6.634, 19.564], [1.669, 1.669, 19.297], [0.363, 3.099, 21.87], [3.081, 10.098, 21.673], [6.957, 1.403, 19.694], [9.747, 4.846, 22.157], [4.305, 4.895, 20.055], [9.748, 3.293, 18.101], [8.75, 10.208, 15.907], [8.865, 4.818, 15.749], [8.382, 1.352, 23.632], [1.834, 10.097, 23.258], [7.765, 6.416, 15.444], [7.052, 0.471, 15.293], [1.757, 8.205, 15.881], [9.748, 1.349, 22.157], [5.939, 1.348, 23.686], [7.083, 6.599, 23.259], [8.12, 3.097, 19.494], [3.132, 8.349, 23.631], [2.832, 6.729, 19.64], [3.131, 1.35, 23.626], [3.97, 6.377, 17.929], [8.379, 4.85, 23.629], [4.497, 4.85, 22.157], [9.437, 4.902, 20.082], [8.382, 8.349, 23.633], [8.331, 10.1, 21.675], [10.307, 3.514, 15.745], [5.611, 3.099, 21.872], [3.082, 6.599, 21.674], [5.94, 8.351, 23.683], [6.931, 8.307, 19.748], [0.358, 10.098, 21.871], [1.465, 10.236, 17.604], [4.499, 1.349, 22.155], [7.085, 10.099, 23.262], [5.611, 6.601, 21.869], [2.693, 10.294, 19.523], [9.433, 9.431, 12.436], [3.526, 9.348, 11.794], [4.373, 8.098, 19.991], [9.403, 6.666, 18.066], [3.124, 6.009, 14.531], [0.045, 1.272, 18.171], [2.489, 4.513, 13.701], [0.237, 8.459, 18.434], [9.27, 10.036, 17.906], [1.174, 4.652, 16.731], [6.634, 6.551, 17.797], [4.157, 3.272, 17.999], [5.091, 9.21, 12.714], [2.408, 6.47, 16.49], [2.654, 7.337, 12.121], [5.616, 1.846, 13.693], [9.878, 1.602, 16.226], [1.762, 4.795, 19.666], [5.494, 1.49, 18.181]]}, "structure_after_r2SCAN": {"cell_angstrom": [10.5, 10.5, 29.0], "elements": "Si O Si O Si O Si Si O O O Si O Si O O O Si O O O O Si O Si O O O O Si O O O O O O Si Si Si Si Si O O O O O Si O O O O O O O O O Si O O O Si Si O O O Si O Si O O Si Si O O Hf Hf O O Hf O Hf O O O O Hf Hf O Hf O Hf O O Hf O O O O O Hf O Hf O O O O Hf O O O O Hf O O Hf O O Hf Hf O O Hf O Hf Hf O Hf O O O Hf O O O Hf O O O O O O Hf Hf O Sc O O O O O Sc Al Sc O O O O Al Sc Sc O O O Sc", "tags": "01010000111111011111110110011001001011101000011110000010000101001101001012122112212112211222111221112121111122121111221112221212122122122212122211111111111111111111", "positions_angstrom": [[3.743, 9.258, 7.411], [5.302, 3.17, 11.193], [0.996, 9.025, 6.569], [0.856, 2.999, 11.659], [5.669, 6.847, 7.577], [3.729, 0.395, 7.624], [1.188, 6.043, 6.25], [9.689, 3.949, 6.018], [6.754, 9.608, 12.066], [4.264, 8.11, 15.614], [9.031, 4.097, 12.503], [8.718, 1.245, 9.457], [1.634, 7.735, 10.604], [1.58, 4.254, 10.954], [6.398, 7.084, 9.002], [8.151, 6.414, 13.489], [3.909, 3.69, 13.367], [7.791, 5.17, 12.54], [0.382, 4.839, 10.07], [8.683, 10.436, 10.338], [6.48, 4.428, 13.125], [9.63, 1.514, 12.834], [3.985, 4.706, 6.371], [4.884, 10.176, 14.204], [10.385, 0.104, 13.161], [5.349, 4.508, 5.445], [6.988, 3.467, 7.279], [9.021, 2.506, 10.429], [1.469, 0.231, 12.674], [10.188, 5.199, 8.684], [9.614, 4.097, 7.646], [10.382, 10.265, 14.708], [8.946, 6.193, 8.969], [3.477, 3.138, 6.61], [2.12, 5.367, 12.07], [4.702, 2.614, 8.691], [5.358, 3.319, 12.828], [8.233, 9.368, 11.453], [4.106, 2.718, 10.221], [4.295, 1.884, 7.307], [9.737, 2.797, 11.867], [2.595, 9.152, 6.262], [4.532, 5.652, 7.622], [8.241, 4.316, 5.313], [0.747, 9.041, 8.18], [2.882, 3.799, 10.12], [4.695, 6.988, 14.532], [8.251, 7.972, 10.678], [5.946, 6.238, 15.157], [8.18, 1.117, 6.275], [0.695, 7.567, 5.903], [9.844, 1.242, 8.284], [0.072, 10.287, 6.081], [0.232, 5.026, 5.432], [1.659, 10.303, 10.152], [2.716, 5.594, 5.846], [6.854, 4.629, 6.128], [5.634, 1.477, 6.494], [7.288, 1.22, 8.686], [3.469, 1.411, 10.986], [9.772, 1.103, 6.633], [5.751, 0.948, 14.82], [5.046, 8.304, 7.074], [3.22, 8.6, 8.804], [7.392, 5.573, 11.008], [7.724, 6.692, 9.897], [6.85, 6.189, 6.637], [1.74, 8.862, 9.438], [0.929, 5.877, 7.861], [10.278, 2.436, 5.834], [2.535, 0.179, 11.448], [7.044, 1.832, 7.19], [4.786, 7.583, 12.996], [3.643, 3.382, 21.688], [3.401, 9.963, 16.269], [2.394, 6.874, 23.274], [6.497, 5.128, 23.698], [10.015, 8.663, 20.033], [8.558, 10.387, 19.576], [1.248, 5.125, 23.701], [2.395, 3.376, 23.274], [4.853, 1.22, 16.154], [8.892, 3.376, 21.688], [7.512, 5.172, 19.739], [9.977, 1.56, 19.933], [10.306, 8.624, 22.17], [7.644, 3.377, 23.275], [1.93, 6.963, 18.281], [3.528, 3.368, 19.622], [1.25, 8.625, 23.695], [5.057, 8.628, 22.17], [6.171, 10.378, 21.885], [1.103, 3.887, 14.289], [0.724, 5.34, 18.533], [8.434, 8.515, 15.799], [1.249, 1.627, 23.697], [8.891, 6.879, 21.688], [4.428, 9.749, 17.89], [7.241, 3.448, 17.937], [6.053, 8.547, 18.326], [3.69, 5.13, 23.646], [6.01, 5.098, 18.372], [0.92, 6.873, 21.885], [4.766, 1.604, 19.891], [7.1, 10.317, 17.922], [2.33, 8.839, 19.706], [8.658, 6.922, 19.582], [2.178, 1.976, 19.349], [0.922, 3.377, 21.884], [3.641, 10.376, 21.687], [7.494, 1.655, 19.682], [10.307, 5.124, 22.171], [4.865, 5.184, 20.054], [10.241, 3.553, 18.119], [8.922, 10.445, 16.04], [9.02, 5.083, 15.831], [8.941, 1.63, 23.646], [2.393, 10.375, 23.272], [7.92, 6.662, 15.483], [7.289, 0.69, 15.215], [1.898, 8.528, 16.316], [10.307, 1.627, 22.17], [6.499, 1.626, 23.7], [7.643, 6.877, 23.273], [8.626, 3.368, 19.516], [3.691, 8.627, 23.645], [3.416, 6.994, 19.651], [3.691, 1.628, 23.64], [4.506, 6.7, 17.917], [8.938, 5.128, 23.643], [5.057, 5.128, 22.171], [9.962, 5.165, 20.108], [8.942, 8.627, 23.646], [8.891, 10.378, 21.689], [10.462, 3.784, 15.866], [6.17, 3.377, 21.886], [3.642, 6.877, 21.688], [6.5, 8.629, 23.697], [7.488, 8.586, 19.741], [0.918, 10.376, 21.884], [2.053, 10.688, 17.599], [5.059, 1.627, 22.169], [7.645, 10.377, 23.275], [6.17, 6.879, 21.883], [3.247, 10.594, 19.508], [9.508, 9.417, 12.467], [3.566, 9.43, 11.835], [4.937, 8.397, 20.008], [9.964, 6.908, 18.09], [3.233, 6.146, 14.407], [0.54, 1.524, 18.16], [2.53, 4.608, 13.718], [0.844, 8.705, 18.308], [9.829, 10.247, 17.928], [1.47, 4.982, 16.66], [7.132, 6.829, 17.724], [4.687, 3.543, 18.0], [5.177, 9.337, 12.696], [2.745, 6.772, 16.5], [2.816, 7.333, 12.027], [5.806, 1.966, 13.562], [10.056, 1.842, 16.296], [2.325, 5.015, 19.702], [6.039, 1.778, 18.176]]}, "run_times": ["melt and quench of 2 cells with the learned potential PET-MAD, 64 runs (164 atoms): 2,057 to 5,938 s each on 4 vCPUs (AMD EPYC, Intel Xeon).", "r²SCAN relaxation, 128 runs (164 atoms): 103 to 852 s each on 16 vCPUs (AMD EPYC, Intel Xeon).", "HSE06 single point, 4 runs (164 atoms): 403 to 654 s each on 16 vCPUs (AMD EPYC)."]}